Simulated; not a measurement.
{"formula": "ScGa3N4", "space_group": "Cm", "property": "point defect", "of": {"defect": "Si on Ga's site", "site": ["Ga", "2a", 0.4974, 0, 0.4916]}, "method": {"name": "HSE06 supercell at one k-point, with the atoms relaxed from where r²SCAN left them after a search in PBEsol, and corrected for its size, with r²SCAN's changes of energy in a larger supercell of 144 atoms", "program": "VASP 6.6.1, with our DFT code for the band gap and the permittivities, and pydefect 0.10.1 for the correction", "known_error": "Twenty donors' levels were 0.13 eV from measured ones on average, but the eight deeper than 0.1 eV were 0.3 off and the worst 1.2; those tests had no larger supercell and no relaxation in the hybrid."}, "notes": ["A DX centre isn't ruled out, since the search has missed that deep state of charge −1 in other such donors. Only the nearest neighbours are listed, so longer bonds may be left out. An element's sites are numbered in the order in which the structure lists them.", "The remaining notes are on the crystal's structure and ground state.", "The gap in r²SCAN is typically 20 to 30% too narrow, by our tests."], "caution": "Some of these results are doubtful; see the notes after them.", "structure": {"cell": {"a": 11.922, "b": 3.263, "c": 5.664, "beta": 118.33}, "sites": [["Sc", "2a", 0, 0, 0], ["Ga", "2a", 0.2433, 0, 0.9038], ["Ga", "2a", 0.4974, 0, 0.4916], ["Ga", "2a", 0.7493, 0, 0.4161], ["N", "2a", 0.057, 0, 0.7067], ["N", "2a", 0.3067, 0, 0.3015], ["N", "2a", 0.5645, 0, 0.242], ["N", "2a", 0.8014, 0, 0.8011]], "relaxed_in": "r²SCAN", "starting_structure": "an ordered model of a disordered alloy, made by putting other elements into a structure from the Materials Project or the Crystallography Open Database and relaxing it with the learned potential PET-OMat"}, "values": {"host_band_gap_eV": 3.39, "stable_charges": [1, 0], "transition_levels": [{"charges": "+1/0", "above_valence_band_eV": 3.36, "below_conduction_band_eV": 0.03, "kind": "shallow donor"}]}, "ground_state": {"method": "r²SCAN", "program": "our DFT code", "energy_above_hull_meV_per_atom": 135, "magnetic_order": "none"}, "notes_on_the_results": {"notes": ["Charges from +1 to −1 were calculated, in a supercell of 72 atoms whose images lie 9.8 Å apart. There, at one mean-value k-point, away from Γ, VASP relaxed 34 defect structures with PBEsol, and then, with r²SCAN, the best at each charge that the defect held. A relaxation stops, often at its first step in the second functional, once it is predicted to gain under 4 meV more in the first or 8 meV in the second, and that gain is counted. One that runs out of steps may have up to 50 meV left. The size correction (after Kumagai and Oba) uses a static permittivity of 10.5 to 11.8 by axis. Each of three sites of Ga had its own search through the charges. The numbers here are for the site Ga2, on which the defect costs least in r²SCAN, to within 0.05 eV, at a charge of +1.", "VASP then relaxed the perfect cell and three of the defect's structures in HSE06, on the same lattice. The perfect cell's atoms moved by up to 0.01 Å, which gained 0.01 eV, and the defect's structures were given the same moves beforehand. The valence-band top is the perfect cell's highest level, moved by r²SCAN's step from its k-point to the true top, and the gap of 3.4 eV is HSE06's by our DFT code.", "With r²SCAN, VASP also relaxed the states that are stable or nearly so in a larger supercell, of 144 atoms whose images lie 12.4 Å apart, and corrected them likewise. That changed their energies by −0.04 eV at +1. HSE06 wasn't run in that cell, and its energies at those charges are given the same changes.", "As the Fermi level rises through the gap, the defect's charge goes from +1 to 0. (+1/0) is shallow: no deeper state of its electron was found, and a hydrogen-like model with a calculated band mass of 0.22 free-electron masses binds it by roughly 0.025 eV. No negative state was found to be stable in the gap.", "Counting from the valence-band top, the study from r²SCAN's energies, in the same gap, has (+1/0) shallow, about 0.025 eV from the conduction-band bottom by a hydrogen-like model.", "At a charge of +1, it has 4 N at 1.75 to 1.83 Å, where Ga had 4 N at 1.93 to 2.00 Å.", "In HSE06 some of the charge is in a band at a charge of 0, so that state is left out.", "The defect's own relaxation in HSE06 gained 0.01 eV at +1 and 0.02 eV at −1.", "The levels on the other sites are only for information, and are from r²SCAN's energies in the first supercell, counted from HSE06's valence-band top. On Ga1 it costs 0.17 eV more in mid-gap, and has (+1/0) shallow, about 0.025 eV from the conduction-band bottom by a hydrogen-like model. On Ga3 it costs 0.17 eV more in mid-gap, and has (+1/0) shallow, about 0.025 eV from the conduction-band bottom by a hydrogen-like model.", "These further numbers aren't settled. A state at a charge of 0 isn't counted, since some of the charge is in a band. If it is counted, then by HSE06's own states, at +1, 0 and −1, (+1/0) lies 0.66 eV inside the conduction band. The energy of so spread an electron depends on the cell. At its one k-point, the perfect crystal's lowest empty level lies 1.00 eV above the conduction-band bottom, and the electron gains up to 0.15 eV by exchange with itself.", "A shallow level's depth isn't the hybrid's own, since the model takes its mass and permittivity from the study in r²SCAN. HSE06 often makes so wide a gap too narrow, by a few tenths of an eV or, in the widest, by over 2 eV, so levels may lie further from one edge or both than is given, and one just inside the true gap may be missed."]}, "run_times": {"this_property": ["Our DFT code, r²SCAN single point (8 atoms, 96 k-points): 5 s on 4 vCPUs (Intel Xeon 6975P-C).", "Our DFT code, HSE06 single point with band energies (8 atoms, 108 k-points, bands at 4 k-points): 42 s on 16 vCPUs (AMD EPYC).", "Our DFT code, r²SCAN single point with band energies (8 atoms, 225 k-points, bands at 4 k-points): 8 s on 4 vCPUs (AMD EPYC 9R45).", "Our DFT code, r²SCAN DFPT Γ-point phonons, permittivity and Born charges with their ground state (8 atoms, 160 k-points, further k-points of its own for the field's response): 17 s on 16 vCPUs (AMD EPYC).", "pydefect, finite-size charge corrections, 34 runs: 2 to 3 s each on 4 vCPUs, summing to 70 s.", "Its runs, timed or not, include those on the perfect crystal, and the semilocal search for the defect's structures."]}}